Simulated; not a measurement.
{"formula": "Sr2Cu2In", "space_group": "C2/c", "property": "optical response and colour of a metal", "method": {"name": "r²SCAN", "program": "dft", "known_error": "In our tests on 21 metals, its reflectance near 633 nm missed the measured one by 4 percentage points in the median, but by 19 to 28 in copper, TiN and AuAl₂, and in an earlier test by 38 in VN."}, "notes": ["The spectrum is that of independent particles, without local fields or spin–orbit coupling. The free electrons' damping isn't calculated, but taken as 0.1 eV. The transitions between bands are smeared by 0.1 eV, and their lifetimes, which would smooth peaks and dips, are left out.", "A reflectance is a flat surface's at normal incidence, and the colour is that of its mirror reflection in daylight. They and ε are means over polarisations. The film is free-standing and has that mean ε, and the sunlight is AM1.5G. The sphere is far smaller than the wavelength, and a value for a range is a mean over photon energy.", "r²SCAN puts the filled d bands of Cu too high, so any transitions from them begin too low, in a true metal by some tenths of an eV.", "The lowest plasmon is taken as the first energy at which ε₁ rises through zero with an ε₂ under 2, or under 5 if that zero is sharp. The strongest peak of energy loss can lie far higher. Over 8 eV ε₁ often grazes zero, so the plasmon can be many eV wide, and another zero could have counted. Its energy hasn't been tested against measurement."], "values": {"unscreened_plasma_energy_of_free_electrons_eV": 3.03, "least_unscreened_plasma_energy_over_polarisations_eV": 2.79, "polarisation_of_plasmon_and_onset": "in the direction in which the crystal conducts best", "lowest_plasmon_eV": 10.45, "interband_onset_eV": null, "reflectance_percent": {"450 nm": 53, "550 nm": 65, "633 nm": 65, "650 nm": 66}, "permittivity_at_633_nm": {"ε1": -9.0, "ε2": 12}, "interband_ε2": {"0.5 eV": 82, "0.75 eV": 51, "1 eV": 38, "1.25 eV": 31, "1.5 eV": 21, "2 eV": 12, "3 eV": 5.4, "5 eV": 4.2}, "plasmonic_quality_−ε1/ε2_at_633_nm": 0.75, "colour_CIELAB": {"L*": 84, "a*": -3, "b*": 9, "C*": 10}, "sunlight_absorbed_by_an_opaque_piece_percent": 35, "daylight_through_a_10_nm_film_percent": 38, "width_of_hyperbolic_range_eV": 0.0, "absorption_of_a_small_sphere_in_water_um2_per_um3": {"400 to 700 nm": 33, "700 to 1350 nm": 5.0}, "mean_interband_ε2_from_800_to_2500_nm": 42}, "structure": {"cell": {"a": 10.382, "b": 6.008, "c": 8.396, "beta": 103.75}, "sites": [["Sr", "8f", 0.1477, 0.145, 0.1469], ["Cu", "8f", 0.1443, 0.3542, 0.4986], ["In", "4e", 0, 0.6318, 0.25]], "relaxed_in": "r²SCAN", "starting_structure": "a calculated one from the Alexandria database"}, "ground_state": {"method": "r²SCAN", "program": "dft", "energy_above_hull_meV_per_atom": 54, "magnetic_order": "none"}, "notes_on_the_results": {"notes": ["The free electrons' plasma energy is 3.03 eV (3.5 at 20° from c, 2.8 along b and 2.8 at 34° from a). The plasmon is given for light polarised in the direction in which the crystal conducts best. That polarisation's ε₁ first rises through zero at 3.76 eV, but with an ε₂ of 4.7 that is too damped to count as a plasmon. With such a loss a zero counts only if its width is under a fifth of its energy, and this one's width is 3.17 eV. The lowest zero that is sharp, or has little loss, is the plasmon at 10.45 eV.", "Up to 8 eV, the mean ε₂ of the transitions between bands has a local peak of 6.4 at 4.3 eV. For light polarised in the direction in which the crystal conducts best, the ε₂ of the transitions between bands is already over 1 at 0.3 eV, the lowest energy that is looked at, so no onset is given. A clear window, in which it stays under 1 just above the plasmon, is looked for only where the plasmon lies under 5 eV.", "At 633 nm, by axis, ε is −14 + 9.4i at 24° from c, −8.4 + 14i at 38° from a and −4.9 + 13i along b. Depending on the polarisation, the reflectance runs from 55 to 76%, a contrast of 20 points by the unrounded values.", "Between 0.5 and 5 eV, a small sphere of it in water absorbs with its most prominent peak at 3.48 eV, where its cross-section for each volume is 71 μm² per μm³ and ε is −3.1 + 3.8i for the polarisation that absorbs most. By 5 eV that cross-section has risen further, to 113. The sphere's plasmon needs ε₁ near −3.5 and a small ε₂.", "From 3.52 eV to 4.27 eV, ε₁ is negative for one polarisation and positive for another, and that is the widest of several such stretches. But to count as hyperbolic it has to be larger in size than ε₂ in both, and no such range is 0.05 eV wide. Within that stretch it comes nearest at 3.97 eV, where ε is −1.2 + 3.9i at 5° from a and 1.6 + 5.4i along b."]}, "run_times": {"this_property": ["r²SCAN single point with independent-particle optics (10 atoms, 240 k-points, 163 bands, k·p interpolation between the k-points): 2.0 min on 16 vCPUs (Intel Xeon)."]}}